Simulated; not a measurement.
{"formula": "Mg2HgTe3", "space_group": "Cc", "property": "point defect", "of": {"defect": "F on Te's site", "site": ["Te", "4a", 0.3739, 0.0854, 0.1207]}, "method": {"name": "r²SCAN+rVV10 supercell at one k-point, searched from several starting structures in PBEsol, corrected for its size, and set against HSE06's band edges", "program": "VASP 6.6.1, with our DFT code for the band edges and the permittivity, and pydefect 0.10.1 for the correction", "known_error": "Twenty donors' levels were 0.15 eV from measured ones on average, but the seven deeper than 0.1 eV were 0.4 off and the worst 1.4; formation energies were 0.5 eV off for Schottky and Frenkel pairs, nearly all in halides, and a like calculation of neutral oxygen vacancies was 0.8 eV off."}, "notes": ["Charges from +1 to −3 were calculated, in a supercell of 48 atoms whose images lie 12.1 Å apart. There, at one mean-value k-point, away from Γ, VASP relaxed 22 defect structures with PBEsol, and then, with r²SCAN+rVV10, the best at each charge that the defect held. A relaxation stops, often at its first step in the second functional, once it is predicted to gain under 4 meV more in the first or 8 meV in the second, and that gain is counted. One that runs out of steps may have up to 50 meV left. The size correction (after Kumagai and Oba) uses a static permittivity of 10.3 to 11.1 by axis. Of three sites it is on the one that is lowest at a charge of +1, by 0.57 and 0.63 eV in PBEsol. Its other charges were started only there, and on another site its levels may differ.", "F₂ is taken as no richer than at 1000 K and 1 bar, and all else is at 0 K.", "The remaining notes are on the crystal's structure and ground state.", "The gap in r²SCAN+rVV10 is typically 20 to 30% too narrow, by our tests.", "With spin–orbit coupling a gap in r²SCAN+rVV10 is usually too narrow, so it needn't be nearer the real one than the gap without."], "caution": "Some of these results are doubtful; see the notes after them.", "values": {"host_band_gap_eV": 2.08, "stable_charges": [1, -1, -3], "transition_levels": [{"charges": "+1/-1", "above_valence_band_eV": 1.21, "below_conduction_band_eV": 0.86}, {"charges": "-1/-3", "above_valence_band_eV": 1.95, "below_conduction_band_eV": 0.12}], "formation_energy_with_fermi_level_at_valence_band_top_eV": {"+1": 0.4, "-1": 2.82, "-2": 5.02, "-3": 6.73}, "formation_energy_with_fermi_level_in_mid_gap_eV": 1.44, "growth_for_these_energies": {"favours_the_defect": "most", "chemical_potentials_from_elements_at_0_K_eV": {"F": -4.94, "Te": -0.32}, "in_equilibrium_with": ["the phases into which the crystal would decompose, in its place", "elemental Hg", "solid HgTe from the Materials Project", "solid MgTe from the Materials Project", "solid MgF₂ from the Materials Project"]}}, "structure": {"cell": {"a": 7.917, "b": 13.709, "c": 7.936, "beta": 109.59}, "sites": [["Mg", "4a", 0, 0.0827, 0], ["Mg", "4a", 0.0044, 0.2496, 0.5006], ["Hg", "4a", 0.0025, 0.4159, 0.9991], ["Te", "4a", 0.3739, 0.0854, 0.1207], ["Te", "4a", 0.3771, 0.253, 0.6286], ["Te", "4a", 0.3832, 0.4161, 0.128]], "relaxed_in": "r²SCAN+rVV10", "starting_structure": "a calculated one from the Alexandria database"}, "ground_state": {"method": "r²SCAN+rVV10", "program": "our DFT code", "energy_above_hull_meV_per_atom": 12, "magnetic_order": "none"}, "notes_on_the_results": {"notes": ["Aligned by the mean electrostatic potential, HSE06's valence-band top lies 0.25 eV below r²SCAN+rVV10's, and its conduction-band bottom 0.12 eV above r²SCAN+rVV10's, whose gap is 1.71 eV with the supercell's settings. These values leave out spin–orbit coupling, which narrows the ground state's gap by 0.24 eV. Unless it is said below, a deep level stays put while those edges move, so its depth changes by that edge's shift.", "The level (+1/−1) takes more than one electron at once (negative U), and there the charge 0 lies 0.21 eV higher with its electron self-trapped (and its self-interaction taken out). The level (−1/−3) takes more than one electron at once (negative U), and there the charge −2 lies 0.24 eV higher.", "At a charge of +1, it has 2 Mg at 1.91 Å, where Te had 2 Mg at 2.79 Å and 2 Hg at 2.83 Å (of which 2 Hg are now 4.28 Å away), and lies 1.1 Å off the site, and 2 Hg atoms have moved 0.7 Å away from the defect's site. At a charge of −1, it has 2 Mg at 1.90 Å, where Te had 2 Mg at 2.79 Å and 2 Hg at 2.83 Å (of which 2 Hg are now 3.40 to 3.43 Å away), and lies 1.4 Å off the site, and one Hg atom has moved 1.1 Å towards the defect's site. At a charge of −3, it has 2 Mg at 1.91 Å, where Te had 2 Mg at 2.79 Å and 2 Hg at 2.83 Å (of which 2 Hg are now 3.33 to 3.38 Å away), and lies 2.2 Å off the site, and 2 Hg atoms have moved 1.6 to 1.7 Å towards the defect's site.", "These energies put the crystal 12 meV per atom above its competing phases of other formulas, which is within the functional's error, so it is taken as level with them, which narrows the chemical potentials' range or fixes them.", "The following capture's numbers are only for information, and aren't settled, since one of its two states is never stable. At a charge of 0 the defect can capture a hole from the valence-band top, which frees 1.43 eV. The atoms then move, by 15.5 amu^½ Å in mass-weighted distance, and give 0.94 eV to phonons, so the emission peaks at 0.49 eV. Of that relaxation, 0.09 eV is the correction for the cell's size, mostly for the ions' polarisation beyond it. The motion and its forces are only those within the cell. By the forces that set off that motion, the phonons' mean energy is 12 meV, and so the Huang–Rhys factor is 77. That makes the band 0.25 eV wide at half its height in the cold, and 0.52 eV at 300 K. The two states' parabolas cross 0.06 eV up, which is the classical barrier to capture without light. Any error in HSE06's gap passes into these energies. This capture is at the level (+1/0), 1.43 eV above the valence-band top and 0.65 eV below the conduction-band bottom. That isn't among the levels above, since the state at a charge of 0 misses being stable by 0.21 eV where it comes nearest. In that state the electron traps itself. 41% of its orbital is on one Hg, with 43% in all on three Te nearby. The Hg's 3 bonds to Te, of 2.75 to 2.77 Å, lengthen by 0.22 Å. The Hg moves 1.06 Å relative to those neighbours.", "That near the conduction-band bottom, and at so high a charge, (−1/−3) may not lie in the gap at all, given the error of the correction for the cell's size.", "With the Fermi level at the valence-band top, the formation energy is 1.83 eV at a charge of 0. By these runs that charge is never stable.", "The size correction reaches 1.8 eV, so the energy at a charge of −3 is less sure. At a charge of −3 it has moved so far that it is really an interstitial beside a vacancy. Only the nearest neighbours are listed, so longer bonds may be left out."]}, "run_times": {"this_property": ["Our DFT code, r²SCAN single point, 2 runs (12 atoms): 13 s (3×3×3 k-mesh) and 30 s (96 k-points) on 4 vCPUs (AMD EPYC).", "Our DFT code, r²SCAN single point with band energies (12 atoms, 3×3×3 k-mesh, bands at 80 k-points): 18 s on 16 vCPUs (AMD EPYC).", "Our DFT code, r²SCAN single point with band energies, 4 runs (12 atoms): from 15 s (3×3×3 k-mesh, bands at 8 k-points) to 34 s (60 k-points, bands at 4 k-points) on 4 vCPUs (AMD EPYC), summing to 85 s.", "Our DFT code, HSE06 single point with band energies (12 atoms, 3×3×3 k-mesh, bands at 3 k-points): 2.5 min on 16 vCPUs (AMD EPYC).", "Our DFT code, r²SCAN DFPT Γ-point phonons, permittivity and Born charges with their ground state (12 atoms, 36 k-points, 6×6×6 k-mesh for the density and further k-points of its own for the field's response): 3.6 min on 16 vCPUs (AMD EPYC).", "pydefect, finite-size charge corrections, 29 runs: 2 to 4 s each on 4 vCPUs (AMD EPYC), summing to 83 s.", "Its runs, timed or not, include those on the perfect crystal, and any on an element, but not those behind its hull of competing phases."]}}